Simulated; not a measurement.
{"film": "amorphous In–Zn oxide (In:Zn = 1:2)", "defect": "one H in an oxygen vacancy", "method": "Plane-wave PAW DFT in VASP 6.6.1, with the potentials In_d, Ga_d_GW, Zn, O and H, at 450 eV, in a periodic amorphous cell of about 72 metal atoms, made self-consistent at the one k-point (¼, ¼, ¼). Each run begins with a rough one in PBEsol, which in a charged cell gives a BRMIX warning, as it starts from neutral atoms. Every run is a single point at a structure that r²SCAN relaxed in our DFT code, in a cell that a learned potential had quenched. A defect's structure is a minimum from a search about one site. It needn't be the lowest there, nor its charge the stable one. The cell has one defect for about 100 O, and a uniform background cancels any charge. Its O are matched to the perfect film's by the least movement, which also names any vacant site, and a distance from the defect is from the nearest of that site and its H. r²SCAN and LAK are meta-GGAs, and HSE06 is a screened hybrid. A quadrupole coupling, as NMR sees it, is C_Q = eQV_zz/h, where V_zz is the largest principal value in size of the electric field gradient at the nucleus, with the atoms at rest and no spin. η is that tensor's asymmetry, from 0 to 1, and near 1 the sign of C_Q means little. Q is 2.85783 for ²H, −25.58 for ¹⁷O, 772 for ¹¹⁵In, 107 for ⁷¹Ga and 122 for ⁶⁷Zn, in mb (Pyykkö, Mol. Phys. 116, 1328, 2018), the last good to 8%. The cores are frozen, so their polarisation is left out. The atoms described are any H, any hydroxyl's O, the nearest metal to any H on metal and, where electrons are trapped, the nearby metal or pair of metals whose spheres gain most s electrons in r²SCAN. Beside an H, those must also match the metals that hold the electrons in our DFT code. If that leaves no O or no metal, the most changed one is added, which is that within 4 Å whose 1s level the defect moves most, up or down. In, Ga and Zn count as bonded to O within 2.65, 2.35 and 2.5 Å, and to H within 2.45, 2.2 and 2.25, and H to O within 1.3.", "film's_making": "The film is modelled by 7 cubic, periodic and stoichiometric cells of 156 atoms, with no surface and no hydrogen of their own. A learned potential cooled each from a melt, at 10 K/ps from 1,900 to 700 K, at no pressure. 1 more of this film's cells was dropped for beginning to crystallise. r²SCAN relaxed the cells to zero pressure, though a cube keeps a shear stress of about 1 GPa, and aged them: it put a vacancy (neutral, and +2) or a proton at each O, or a hydride beside each metal atom, relaxed, undid that and relaxed again, and kept any form that was over 0.04 eV lower with no O–O or metal–metal bond. A wider search can still find lower ones. A sputtered or ALD film isn't made so, and its structure may differ.", "known_errors": "Against PySCF's r²SCAN with all electrons in 11 small molecules, the gradients at In, Ga and Zn were on average 10 to 12% too small with the usual potentials, and 2 to 4% with semicore ones, which free the next s and p shells. With either they were about 4% too small at O, and 3% too large at H. In four cells of amorphous InGaZnO₄, semicore potentials raised In's by 10%, Ga's by 9% and Zn's by 4%. No value here is corrected for that. In five defects' cells with the usual potentials, a cutoff of 600 eV or four k-points moved an element's in r²SCAN by under 1% on average. No larger cell was tried, and no second code has repeated a film.", "lab_check": "Against seven measured couplings of Zn, Ga and O in crystalline oxides and hydroxides, r²SCAN's median miss was 20%, which misses our bar of 15%, LAK's 20% and HSE06's 18%. r²SCAN's were 20 to 26% too small at three Ga, 43% at the one Zn, and up to 17% too large at three O. With semicore potentials, which we tried afterwards, its median miss was 18%. We found none at In or H, or in a film.", "series": "Quadrupole couplings: single H atoms in oxygen vacancies in amorphous In–Zn oxide (In:Zn = 1:2)", "cell": {"name": "cell 6, site 146, from a later search", "atoms_with_no_defect": "In24 Zn48 O84", "side_Å": 12.61, "film's_density_g/cm³": 6.17}, "charge": "−1", "hydrogen_is": "H on metal", "metals_about_the_vacant_site_in_the_perfect_film": "In2Zn2", "atoms_within_4_Å_of_the_defect_or_described_below,_by_their_numbers_in_this_cell,_xyz_in_Å": "the vacant site: 0.30 0.44 -0.77; H 155: 0.00 0.00 0.00; Zn 31: 0.75 -1.51 0.52; Zn 60: -0.83 0.88 -2.21; In 4: -1.66 0.25 0.90; In 19: 1.50 1.70 -1.55; O 92: -1.28 -1.82 1.23; O 136: 2.08 -0.50 1.61; O 128: -2.21 1.42 -0.86; O 111: -0.58 1.25 2.47; O 103: 0.56 -2.60 -1.10; O 143: 1.77 2.69 0.37; Zn 71: 0.54 -1.69 -2.83; O 115: -1.25 -0.98 -2.92; In 14: 1.59 1.42 2.21; O 75: 3.55 1.13 -0.84; Zn 56: -1.12 -3.33 0.01; Zn 55: 3.65 -0.32 0.40; O 86: 2.22 1.84 -3.60; O 93: -0.12 4.16 -1.04; O 138: 2.50 -1.44 -3.16; O 81: -1.20 1.43 -4.09; O 148: 1.04 -3.07 1.98; Zn 40: -0.62 -2.61 2.92; O 90: 3.29 -2.27 0.12", "about_this_form": ["In r²SCAN this form's highest filled level lies over the conduction edge or within 0.3 eV of it, so in a larger cell the band may take its electrons.", "Its H is bonded as at charge +1, and metals nearby trap the two further electrons. Except in Ga-rich films with no In, such forms nearly always lie over their site's form at +1 in HSE06, even with the Fermi level at the conduction edge."], "nuclei": [{"nucleus": "²H of atom 155", "is": "an H on metal", "neighbours_(and_how_many_O_each_metal_has)": "Zn at 1.76 Å (4 O), In at 1.91 Å (4 O); nearest O at 2.54 and 2.68 Å", "C_Q_MHz": {"r²SCAN": 0.034, "LAK": 0.035, "HSE06": 0.036}, "η": {"r²SCAN": 0.86, "LAK": 0.85, "HSE06": 0.82}}, {"nucleus": "¹⁷O of atom 148", "is": "the most changed O within 4 Å", "neighbours_(and_how_many_O_each_metal_has)": "Zn at 1.90 Å (4 O), Zn at 1.92 Å (4 O), Zn at 1.96 Å (4 O), Zn at 2.16 Å (4 O)", "from_the_defect_Å": 3.8, "in_the_perfect_film": "Zn at 1.87 Å (4 O), Zn at 1.87 Å (4 O), Zn at 1.91 Å (4 O)", "moved_from_there_Å": 0.09, "in_the_perfect_film_in_r²SCAN": {"C_Q_MHz": 4.95, "η": 0.29}, "C_Q_MHz": {"r²SCAN": 3.09, "LAK": 2.91, "HSE06": 3.14}, "η": {"r²SCAN": 0.5, "LAK": 0.53, "HSE06": 0.49}}, {"nucleus": "⁶⁷Zn of atom 31", "is": "the nearest metal to an H on metal", "neighbours": "O at 1.97, 2.00, 2.16 and 2.17 Å; H at 1.76 Å; nearest metal Zn at 2.66 Å", "from_the_defect_Å": 1.76, "in_the_perfect_film": "O at 1.96, 1.98, 2.03 and 2.08 Å; nearest metal Zn at 2.77 Å", "moved_from_there_Å": 0.44, "in_the_perfect_film_in_r²SCAN": {"C_Q_MHz": -18.7, "η": 0.27}, "C_Q_MHz": {"r²SCAN": 15.2, "LAK": 15.9, "HSE06": 15.7}, "η": {"r²SCAN": 0.98, "LAK": 0.91, "HSE06": 0.98}}, {"nucleus": "¹¹⁵In of atom 19", "is": "a metal with a share of the trapped electrons", "neighbours": "O at 2.18, 2.18 and 2.24 Å; nearest metal Zn at 2.56 Å", "from_the_defect_Å": 1.91, "in_the_perfect_film": "O at 2.10, 2.10, 2.12, 2.16 and 2.26 Å; nearest metal Zn at 2.99 Å", "moved_from_there_Å": 0.44, "s_electrons_gained_in_r²SCAN": 0.23, "in_the_perfect_film_in_r²SCAN": {"C_Q_MHz": -180, "η": 0.49}, "C_Q_MHz": {"r²SCAN": 418, "LAK": 418, "HSE06": 438}, "η": {"r²SCAN": 0.5, "LAK": 0.55, "HSE06": 0.51}}, {"nucleus": "⁶⁷Zn of atom 60", "is": "a metal with a share of the trapped electrons", "neighbours": "O at 1.98, 2.01 and 2.04 Å; nearest metal In at 2.56 Å", "from_the_defect_Å": 1.89, "in_the_perfect_film": "O at 1.94, 1.95, 1.99 and 2.02 Å; nearest metal Zn at 2.94 Å", "moved_from_there_Å": 0.22, "s_electrons_gained_in_r²SCAN": 0.05, "in_the_perfect_film_in_r²SCAN": {"C_Q_MHz": 21.3, "η": 0.97}, "C_Q_MHz": {"r²SCAN": 13.6, "LAK": 14.4, "HSE06": 14.4}, "η": {"r²SCAN": 0.43, "LAK": 0.38, "HSE06": 0.39}}], "other_atoms_within_4_Å": {"columns": "the atom (and its neighbours), its distance from the defect in Å, C_Q in MHz in the perfect film in r²SCAN, the same here in r²SCAN, LAK and HSE06, and η here in r²SCAN", "rows": ["In 4 (4 O and 1 H, was 5 O) 1.91 -146 148 -148 156 0.98", "O 92 (InZn3) 2.54 -3.28 2.87 2.69 2.97 0.84", "O 136 (InZn3) 2.68 -2.08 -1.89 -1.70 -2.08 0.65", "O 128 (In2Zn2) 2.70 2.00 -0.94 -0.96 1.01 0.83", "O 111 (In3Zn, was In3) 2.83 3.50 -2.44 -2.28 -2.63 0.94", "O 103 (InZn3) 2.88 -3.17 3.47 3.26 3.65 0.95", "O 143 (In3Zn) 2.92 -1.92 1.61 1.59 1.68 0.96", "Zn 71 (4 O) 2.98 17.4 18.1 18.4 18.4 0.88", "O 115 (Zn4) 3.01 -3.83 -3.75 -3.59 -3.85 0.80", "In 14 (6 O) 3.07 160 137 135 144 0.70", "O 75 (InZn3) 3.32 -2.12 2.02 1.98 2.04 0.89", "Zn 56 (5 O) 3.51 12.3 -15.6 -16.0 -16.3 0.64", "Zn 55 (4 O) 3.62 24.8 22.0 22.3 22.4 0.60", "O 86 (InZn2) 3.70 3.56 -2.36 -2.24 -2.47 0.77", "O 93 (In3) 3.75 4.61 4.01 3.78 4.32 0.71", "O 138 (InZn3) 3.76 -1.05 -0.87 -0.89 -0.88 0.36", "O 81 (InZn3) 3.77 -2.67 -2.43 -2.30 -2.60 0.33", "Zn 40 (4 O) 3.96 29.7 24.6 25.0 25.0 0.52", "O 90 (InZn3) 4.00 -1.62 -1.80 -1.73 -1.89 0.26"]}, "run_times": ["r²SCAN ground state, with core levels and field gradients, in VASP, 2 runs (156 atoms): 397 to 668 s each on 16 vCPUs (AMD EPYC).", "LAK ground state, with core levels and field gradients, in VASP (156 atoms): 617 s on 16 vCPUs (Intel Xeon).", "HSE06 ground state, with core levels and field gradients, in VASP (156 atoms): 2,249 s on 16 vCPUs (AMD EPYC)."]}